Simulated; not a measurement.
{"formula": "Ca2Cu4SnAs3", "space_group": "P-4m2", "property": "orbital make-up of the electronic states", "method": {"name": "r²SCAN, with Löwdin's projections of the states", "program": "our DFT code", "known_error": "In our tests on 61 crystals, our DFT code and VASP agreed within 0.05 eV on a centre and 1 point on a share nine times in ten, but another choice of orbitals often changes a share by 10 to 60% of itself, and typically moves a centre by 0.1 eV, or by 0.3 for an early metal's d and 0.7 for a metal's p."}, "notes": ["Our DFT code projects the states on free atoms' orbitals, made orthogonal by Löwdin's method, and our own script averages over energy, so counts and shares are approximate.", "A shell's centre is the mean energy of the middle 80% of its filled states, over all its element's atoms, and its marks are the means around their 10% and 90% points. Its count includes its share of the bonds, so a formally empty shell has one too.", "Energies are from the Fermi level, and states are counted down to −12 eV, or −17 for Sn 5s, Sn 5p, As 4s and As 4p. A shell may have gaps between its marks, so its centre is a mean and needn't be a level. Weight in a distant band can pull a mark far out, and the centre too.", "Densities of states are of both spins, and are converged to about 5%, except beside narrow peaks and in dips. Those at the Fermi level are averaged over about 0.1 eV, so beside a steep edge they take in its tail.", "The rest of the states lies in shells that aren't named, such as most elements' outer s, or in no orbital, as between the atoms. Most metals' empty p shells aren't projected on, so their neighbours' counts and shares take in part of that weight.", "The empty d shell of Ca is projected on for the shares, and not for the counts.", "The d shell of Ca is wide enough to take in part of the neighbours' states, so its weight at the Fermi level can be too high.", "These states are calculated without spin–orbit coupling, which would split Sn 5p."], "structure": {"cell": {"a": 4.168, "c": 10.571}, "sites": [["Ca", "2g", 0, 0.5, 0.2284], ["Cu", "1a", 0, 0, 0], ["Cu", "1b", 0.5, 0.5, 0], ["Cu", "2g", 0, 0.5, 0.647], ["Sn", "1c", 0.5, 0.5, 0.5], ["As", "1d", 0, 0, 0.5], ["As", "2g", 0, 0.5, 0.8695]], "relaxed_in": "r²SCAN", "starting_structure": "a calculated one from the Alexandria database"}, "values": {"filled_shells": {"Cu 3d": {"electrons_per_atom": 9.8, "centre_eV": -3.25, "lower_mark_eV": -4.4, "upper_mark_eV": -2.0}, "Sn 5s": {"electrons_per_atom": 1.6, "centre_eV": -7.3, "lower_mark_eV": -10.8, "upper_mark_eV": -1.6}, "Sn 5p": {"electrons_per_atom": 3.0, "centre_eV": -3.52, "lower_mark_eV": null, "upper_mark_eV": -0.7}, "As 4s": {"electrons_per_atom": 1.7, "centre_eV": -11.41, "lower_mark_eV": -12.6, "upper_mark_eV": -5.4}, "As 4p": {"electrons_per_atom": 4.3, "centre_eV": -3.59, "lower_mark_eV": -6.0, "upper_mark_eV": -0.8}}, "states_at_the_fermi_level_per_eV_per_atom": 0.29, "mean_states_per_eV_per_atom_in_ranges_from_the_fermi_level": {"−1.5 to 0 eV": 0.43, "−0.3 to 0 eV": 0.3, "0 to 0.3 eV": 0.21, "0 to 1.5 eV": 0.14}, "shares_at_the_fermi_level_percent": {"As 4p": 40, "Cu 3d": 20, "Sn 5p": 15, "Ca 3d": 10, "Sn 5s": 5, "As 4s": 3, "the rest": 7}, "states_at_the_fermi_level_per_eV_per_atom_of_its_element": {"Ca 3d": 0.14, "Cu 3d": 0.15, "Sn 5s": 0.13, "Sn 5p": 0.43, "As 4s": 0.033, "As 4p": 0.39}}, "ground_state": {"method": "r²SCAN", "program": "our DFT code", "energy_above_hull_meV_per_atom": 57, "magnetic_order": "none"}, "notes_on_the_results": {"notes": ["Part of Sn 5p lies far down, among the s bands, which pull its lower mark down to −8.9 eV, so that isn't given as a value.", "Within 1.5 eV of the Fermi level the density of states, per eV and atom and averaged over about 0.1 eV, is highest (0.63) at the lower end of that range. Within 1.5 eV of the Fermi level it is lowest (0.087) at +0.40 eV."]}, "run_times": {"this_property": ["Our DFT code, r²SCAN single point with density of states, 2 runs (10 atoms, 324 k-points, 1,792-point k-mesh for the density of states): 42 to 44 s each on 16 vCPUs (AMD EPYC).", "Of these, the runs added for the analysis of the shells (methods run: r²SCAN) used 12 vCPU-minutes.", "Of these, the runs added for the analysis of the Fermi level (methods run: r²SCAN) used 11 vCPU-minutes.", "A calculation may also rest on runs that weren't added for it."]}}